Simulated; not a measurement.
{"formula": "K3Cu2VCl9", "space_group": "P-3m1", "property": "relaxed structure and formation energy", "method": {"name": "r²SCAN+U (U = 1 eV on V)", "program": "dft", "known_error": "On oxides and halides with a U in our tests, it missed measured formation enthalpies by 0.03 eV per atom and volumes by 1% on average. Its competing phases and elements may have used any of our builds. Put on one zero, their energies agreed within 0.13 meV per atom in nine of ten, but about one magnetic run in fifty ended in another state."}, "notes": ["A learned potential took the relaxation's first steps, and DFT finished it. No distortion of lower symmetry was looked for, except any that an order of spins or orbitals brings, so the crystal may be unstable against one.", "The hull is built from a list of measured and predicted phases of these elements, in the same method. Most of those were relaxed by a learned potential and then loosely by DFT, which in a few left the potential's cell as it was.", "The energies of the metals with a U, and of O₂, F₂ and Cl₂, each have a shift that is fitted to measured formation enthalpies.", "The states at the Fermi level are averaged over about 0.1 eV.", "A label such as K1 counts that element's sites, in the structure's order.", "The formation energy is relative to bcc K, fcc Cu, V's fitted energy and Cl₂'s fitted energy.", "Our list of phases has no other structure of this formula, so none was compared.", "r²SCAN binds monovalent Cu in halides too weakly against divalent Cu and the metal, by 0.3 to 0.5 eV for each Cu atom in our tests against measurement. So it makes the real CuCl, CuBr and CuI unstable, and halides with less Cu too stable.", "r²SCAN+U can choose the wrong magnetic order, or give one to a crystal that really has none."], "caution": "Some of these results are doubtful; see the notes after them.", "structure": {"cell": {"a": 6.897, "c": 8.474}, "sites": [["K", "1a", 0, 0, 0], ["K", "2d", "1/3", "2/3", 0.3251], ["Cu", "2d", "1/3", "2/3", 0.851], ["V", "1b", 0, 0, 0.5], ["Cl", "3e", 0.5, 0, 0], ["Cl", "6i", 0.1647, 0.8353, 0.6619]], "relaxed_in": "r²SCAN+U (U = 1 eV on V)", "before_relaxation": {"source": "a calculated one from the Alexandria database", "space_group": "P-3m1", "cell": {"a": 6.971, "c": 8.578}, "sites": [["K", "1a", 0, 0, 0], ["K", "2d", "1/3", "2/3", 0.3227], ["Cu", "2d", "1/3", "2/3", 0.8551], ["V", "1b", 0, 0, 0.5], ["Cl", "3e", 0.5, 0, 0], ["Cl", "6i", 0.1623, 0.8377, 0.6592]]}}, "values": {"formation_energy_eV_per_atom": -1.523, "energy_above_hull_meV_per_atom": 30, "band_gap_eV": 0.0, "states_at_fermi_level_per_eV_per_atom": 0.16, "unenhanced_sommerfeld_coefficient_mJ_per_K2_per_mol_of_atoms": 0.39, "density_g_per_cm3": 2.92, "volume_Å3_per_atom": 23.27, "magnetic_order": "ferromagnetic", "kind_of_order_is_decided_in_this_method": true, "net_moment_μB_per_formula_unit": 3.0, "dimensions_of_bonding": 3, "is_polar": false, "nearest_neighbours_Å": {"Cu–Cl": 2.36, "V–Cl": 2.4, "K–Cl": 3.4}, "neighbours": {"K1": "12 Cl (6 at 3.45 and 6 at 3.48 Å) [KCl₁₂ cuboctahedron]", "K2": "12 Cl (3 at 3.40, 6 at 3.45 and 3 at 3.49 Å) [KCl₁₂ cuboctahedron]", "Cu": "6 Cl (3 at 2.36 and 3 at 2.57 Å) [CuCl₆ octahedron, angles 85 to 94°]", "V": "6 Cl at 2.40 Å [VCl₆ octahedron]", "Cl1": "2 Cu at 2.36 Å (180° apart) and 4 K (2 at 3.40 and 2 at 3.45 Å)", "Cl2": "1 V at 2.40 Å, 1 Cu at 2.57 Å (V–Cl–Cu 176°) and 4 K (2 at 3.45, 1 at 3.48 and 1 at 3.49 Å)"}, "lowest_mixture_of_other_formulas": [{"formula": "K3VCl6", "space_group": "P2_1/c", "share_of_atoms": 0.667, "formation_energy_eV_per_atom": -1.981, "structure_is_by_analogy": true}, {"formula": "Cu3Cl4", "space_group": "I-42m", "share_of_atoms": 0.233, "formation_energy_eV_per_atom": -0.68, "structure_is_from": "OQMD"}, {"formula": "CuCl2", "space_group": "C2/m", "share_of_atoms": 0.1, "formation_energy_eV_per_atom": -0.739, "structure_is_from": "the Materials Project"}], "energy_above_that_mixture_meV_per_atom": 30}, "notes_on_the_results": {"notes": ["Through its 6 Cl, Cu shares corners with 3 Cu (Cu–Cl–Cu 180°) and 3 V. Through its 6 Cl, V shares corners with 6 Cu. That count leaves out K.", "Occupations of the d shells' natural orbitals, out of 1 for each spin, with U = 1 eV on V: V, majority 0.99 × 2, 0.29 × 2, 0.13 and minority 0.23 × 2, 0.09, 0.07 × 2.", "The electrons with a U may settle in several states, and this is the lowest that a search found in this cell.", "It has no gap, as the valence and conduction bands overlap, by at least 0.21 eV.", "The crystal comes out as a metal with its U, which suits insulators: a U favours moments, and an order of charges or orbitals that would open a gap can be missed."]}, "run_times": {"relaxation_and_ground_state": ["The learned potential PET-OMat, first guess at the structure, which DFT may not use (15 atoms): 11 s on 4 vCPUs (Intel Xeon).", "r²SCAN+U single point, 8 runs (15 atoms): from 16 s (18 k-points, spin-polarised, light settings) to 42 s (100 k-points, spin-polarised, light settings) on 4 vCPUs (Intel Xeon), summing to 3.6 min.", "r²SCAN+U single point, 14 runs (spin-polarised): from 15 s (15 atoms, 144 k-points, light settings) to 56 s (30 atoms, 72 k-points, light settings) on 16 vCPUs (Intel Xeon), summing to 7.0 min.", "r²SCAN+U search for the lowest filling of the orbitals, 2 runs (15 atoms, 9 k-points, spin-polarised, light settings): 16 s to 6.8 min each on 4 vCPUs (Intel Xeon).", "r²SCAN+U relaxation (15 atoms, 144 k-points, spin-polarised, 6 steps): 24 s on 16 vCPUs (Intel Xeon).", "r²SCAN+U single point (15 atoms, 100 k-points, spin-polarised, light settings): 96 s on 4 vCPUs (Intel Xeon).", "r²SCAN+U single point with band energies, 5 runs (15 atoms, 288 k-points, spin-polarised): from 13 s (bands at 12 k-points) to 42 s (bands at 104 k-points) on 16 vCPUs (Intel Xeon), summing to 2.0 min.", "Together these used 3.3 vCPU-hours."]}}